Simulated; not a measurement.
{"formula": "AgMgF4", "space_group": "P2_1/c", "property": "a calculation that gave no result", "of": {"calculation": "magnetocrystalline anisotropy", "settings": {"functional": "r2SCAN", "self-consistent": false}}, "method": {"name": "magnetocrystalline anisotropy, for the crystal as relaxed in r²SCAN", "program": "dft"}, "notes": ["The remaining notes are on the crystal's structure and ground state.", "r²SCAN can choose the wrong magnetic order, or give one to a crystal that really has none."], "caution": "The crystal's structure or ground state is in some doubt; see the notes after the results.", "structure": {"cell": {"a": 5.632, "b": 4.866, "c": 5.714, "beta": 106.59}, "sites": [["Ag", "2a", 0, 0, 0], ["Mg", "2d", 0.5, 0, 0.5], ["F", "4e", 0.1706, 0.1674, 0.4043], ["F", "4e", 0.3703, 0.7047, 0.6823]], "relaxed_in": "r²SCAN", "starting_structure": "a calculated one from the Alexandria database"}, "ground_state": {"method": "r²SCAN", "program": "dft", "energy_above_hull_meV_per_atom": 41, "magnetic_order": "antiferromagnetic"}, "notes_on_the_results": {"notes": ["The anisotropy is not settled, since second variation couldn't be solved, and self-consistent runs alone aren't made for an order of so low a symmetry. The finest k-mesh has 36 points, with a smearing of 0.05 eV.", "The remaining notes are on the crystal's structure and ground state.", "Without a U, the gap in r²SCAN of a compound with moments on an open d shell can be several times too narrow."]}, "run_times": {"this_calculation": ["r²SCAN single point with force-theorem magnetic anisotropy, stopped by an error (24 atoms, 36 k-points, spin-polarised): 58 s on 16 vCPUs (AMD EPYC).", "r²SCAN single point (24 atoms, 36 k-points, spin-polarised): 21 s on 16 vCPUs (AMD EPYC).", "pymatgen, Ewald sums of magnetic dipoles: 1 s on 4 vCPUs (AMD EPYC).", "Together these used 21 vCPU-minutes."]}}